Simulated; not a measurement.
{"material": "amorphous Ta₇₂Al₂₈ oxide", "nominal_atomic_percent": {"Al": 8.7, "O": 68.94, "Ta": 22.36}, "how_its_cells_were_made": "The learned potential PET-MAD-S 1.6 cooled 6 melts of about 103 atoms (starting temperature 4000 to 4300 K) at 88 to 95 K/ps, with its pressure corrected to DFT's, to 45% of their starting temperature, and then to 300 K in a few ps. VASP, in r²SCAN+rVV10 without spin, then relaxed each glass's atoms and volume at 0 K. Springs kept the hot anions from pairing. So fast a quench leaves more disorder than a real glass has, and the composition may really crystallise or unmix.", "cell": "Number 5 of 6. One cell's values scatter about the glass's.", "atoms_in_the_cell": {"Al": 9, "O": 71, "Ta": 23}, "structure": {"method": "A learned potential's quench, last relaxed in r²SCAN+rVV10 by our DFT code.", "cubic_cell_side_angstrom": 11.221, "positions_angstrom": {"Al": [[4.23, 8.05, 2.48], [4.47, 3.82, 4.13], [1.19, 4.12, 6.72], [2.7, 4.44, 2.38], [7.2, 3.98, 5.83], [0.25, 9.88, 2.23], [8.38, 9.87, 0.63], [4.59, 3.41, 10.1], [5.92, 6.4, 9.87]], "O": [[7.49, 10.9, 6.97], [4.73, 6.22, 8.56], [1.58, 11.07, 2.2], [1.13, 0.41, 10.73], [0.81, 10.49, 7.04], [5.31, 7.99, 10.22], [6.58, 10.19, 0.05], [8.43, 0.47, 0.03], [2.18, 0.06, 5.02], [9.29, 2.12, 3.23], [7.48, 6.59, 8.9], [10.24, 10.46, 1.1], [6.22, 4.0, 4.16], [3.1, 9.95, 9.6], [4.7, 3.73, 5.98], [7.72, 7.8, 5.2], [6.57, 5.5, 6.58], [1.89, 2.82, 2.66], [9.56, 0.31, 5.54], [4.33, 6.8, 5.69], [5.79, 8.39, 3.17], [7.07, 6.11, 2.64], [5.17, 4.91, 10.77], [4.96, 0.88, 6.33], [5.92, 10.19, 5.07], [10.16, 1.82, 7.41], [11.14, 9.85, 4.0], [3.1, 2.66, 10.64], [7.87, 1.34, 8.74], [4.33, 3.54, 8.33], [1.56, 5.54, 1.68], [0.15, 4.24, 8.14], [8.9, 4.49, 9.88], [10.25, 2.25, 9.94], [8.91, 8.57, 10.65], [2.49, 5.32, 6.68], [4.11, 11.11, 3.18], [6.29, 8.37, 7.31], [2.94, 7.92, 3.67], [0.44, 1.45, 4.15], [10.21, 6.82, 9.32], [8.26, 9.04, 2.16], [10.62, 4.53, 2.88], [10.17, 10.64, 9.47], [7.19, 3.65, 1.63], [3.17, 1.1, 8.39], [2.07, 2.62, 6.46], [5.9, 2.29, 10.4], [9.37, 6.09, 6.43], [6.59, 1.23, 3.02], [4.32, 0.33, 0.04], [5.73, 10.81, 8.94], [10.91, 2.02, 1.14], [7.06, 6.26, 0.12], [3.84, 9.74, 7.11], [4.43, 3.94, 2.2], [4.55, 6.47, 1.79], [9.6, 6.82, 3.47], [8.24, 3.42, 7.24], [0.83, 8.64, 9.02], [0.52, 8.22, 1.84], [7.23, 2.09, 5.41], [0.05, 4.17, 5.42], [8.54, 4.26, 4.58], [1.92, 7.98, 6.48], [9.98, 6.18, 0.81], [0.67, 6.42, 4.27], [3.87, 9.06, 1.12], [3.98, 2.1, 4.27], [9.09, 8.55, 7.58], [3.09, 5.0, 4.05]], "Ta": [[9.8, 3.38, 8.52], [5.72, 10.11, 7.05], [10.13, 8.75, 9.12], [8.41, 1.3, 6.78], [5.39, 0.58, 4.33], [7.79, 7.18, 7.01], [2.09, 9.35, 7.78], [3.77, 2.24, 7.0], [5.86, 5.22, 1.43], [4.68, 9.58, 10.8], [8.87, 6.24, 10.5], [4.5, 5.45, 6.96], [0.01, 6.49, 2.2], [10.46, 0.67, 10.92], [2.87, 0.84, 10.25], [7.56, 2.86, 3.24], [11.05, 2.72, 2.79], [0.14, 11.11, 5.3], [6.8, 0.71, 10.13], [2.46, 6.79, 5.02], [10.04, 5.44, 4.81], [2.46, 0.93, 3.42], [7.52, 7.79, 3.31]]}}, "density": {"method": "The volume that VASP's r²SCAN+rVV10 gave after the learned potential's quench.", "known_error": "It was 4% from the measured density (root mean square) in 45 oxide glasses and dense films.", "g_per_cm3": 6.51}, "thermal_conductivity": {"method": "Calculated by the harmonic theory of Allen and Feldman, in r²SCAN+rVV10 without spin, by our plane-wave PAW DFT code. That relaxed the cell's atoms again at its volume, to 0.003 eV/Å, and found its force constants by perturbation theory, at 500 eV and Γ. They were interpolated to 4×4×4 wavevectors, with the long-ranged forces of the Born charges. A mode's diffusivity sums its couplings to the others by the heat flux, and we gave that sum's delta function a Gaussian's standard deviation of 1.1 meV, which is four spacings of the lower half of the modes. The modes have Bose–Einstein statistics, and the structure is frozen at every temperature. Anharmonicity, the long free paths of sound waves, any electrons' heat and a film's interfaces are left out.", "known_error": "It usually reads low, and it failed its check on films. For about 55 bulk oxide glasses at room temperature, it gave a median 0.8 of the measured value, and 0.65 to 1.1 for eight in ten. About a quarter of those were measured as diffusivities, which we multiplied by our own heat capacities. For 19 oxide and nitride films the median was 0.8 too, but that range was 0.5 to 1.6, and it predicted the changes between one laboratory's films no better than assuming none. In–Zn and In–Ga–Zn oxides read 0.45 to 0.75, and no oxide of Hf or Zr could be checked. Other temperatures are nearly unchecked, and the cold values can be much lower still, as Si₃N₄'s was at 100 K.", "cautions": ["Some of these results are doubtful; see the notes after them."], "at_300_k_w_per_m_k": 0.637, "along_x_y_and_z_at_300_k_w_per_m_k": [0.718, 0.594, 0.599], "by_temperature_w_per_m_k": {"100 K": 0.324, "150 K": 0.44, "200 K": 0.525, "250 K": 0.589, "300 K": 0.637, "400 K": 0.702, "500 K": 0.74, "600 K": 0.765}, "notes_on_the_results": {"cautions": ["In this cell, some interpolated modes away from Γ are imaginary, and are left out.", "In this cell, halving or doubling the Gaussian changes the value at 100 K by 10%."]}}, "dielectric_response": {"method": "Perturbation theory in r²SCAN+rVV10 by our DFT code, on a shifted 2×2×2 mesh, with the ions' part from the harmonic modes at Γ. One soft mode can dominate that part in a cell.", "known_error": "These weren't themselves checked against measurements. In 356 oxide cells both constants were a median 2% above those of a method in VASP, whose static constant erred by about 25% against measured oxides. That one was 1.6 to 1.8 times too high for five of nine films with much La or Zr, and only 0.4 to 0.6 of the four highest measured constants, those of Nb₂O₅, SrTa₂O₆, LaLuO₃ and a bismuth borate.", "electronic_dielectric_constant": 3.77, "static_dielectric_constant": 14.2, "mean_born_charges_e": {"Al": 3.25, "O": -2.29, "Ta": 5.79}}, "run_times": ["r²SCAN+rVV10 relaxation, perturbation theory with a field and Allen–Feldman sums in our DFT code (103 atoms): 620 s on 16 vCPUs (AMD EPYC)."]}